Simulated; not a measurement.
{"formula": "AlRhO3", "space_group": "P6_3/mmc", "property": "dielectric response", "method": {"name": "r²SCAN perturbation theory, at 0 K", "program": "dft", "known_error": "In our tests against measurements, in r²SCAN, electronic permittivities over 5, in transition metals' compounds, were typically 16% too high (12 crystals), and static ones under 20 in those compounds were 13% off (10, mostly measured at room temperature)."}, "notes": ["The indices and the reflectance, at normal incidence, hold well below the gap and above the vibrations, and the polarisability is by Clausius and Mossotti's relation. A single permittivity is a mean over directions, and the single index and the reflectance follow from the mean electronic permittivity. The principal indices are listed lowest first, and the birefringence is their spread.", "Tensors have x along a and y in the plane of a and b, and a Born tensor is that of the atom at its site's listed position, with a row for each direction of the field. An element's sites are numbered in the structure's order.", "The listed frequencies are harmonic, at Γ and transverse, with each degenerate set given once. Stability away from Γ wasn't calculated.", "The remaining notes are on the crystal's structure and ground state.", "In our tests on compounds of Rh, Ir, Pd, Pt or Au with oxygen or a halogen, the gap in r²SCAN was typically 30 to 50% narrower than HSE06's, which may itself be too wide."], "caution": "Some of these results are doubtful; see the notes after them.", "structure": {"cell": {"a": 3.116, "c": 11.757}, "sites": [["Al", "2c", "1/3", "2/3", 0.25], ["Rh", "2a", 0, 0, 0], ["O", "2b", 0, 0, 0.25], ["O", "4f", "1/3", "2/3", 0.0861]], "relaxed_in": "r²SCAN", "starting_structure": "a calculated one from the Materials Project"}, "values": {"static_permittivity": 10.1, "electronic_permittivity": 5.57, "ionic_permittivity": 4.51, "refractive_index": 2.36, "principal_refractive_indices": [2.014, 2.516, 2.516], "birefringence": 0.502, "reflectance_below_the_gap": 0.164, "electronic_polarisability_Å3_per_formula_unit": 7.12, "static_permittivity_tensor": [[9.39, 0, 0], [0, 9.39, 0], [0, 0, 11.5]], "electronic_permittivity_tensor": [[6.33, 0, 0], [0, 6.33, 0], [0, 0, 4.06]], "born_charges_e": [{"site": "Al", "mean": 3.06, "tensor": [[2.55, 0, 0], [0, 2.55, 0], [0, 0, 4.07]]}, {"site": "Rh", "mean": 2.73, "tensor": [[3.42, 0, 0], [0, 3.42, 0], [0, 0, 1.36]]}, {"site": "O1", "mean": -2.04, "tensor": [[-2.03, 0, 0], [0, -2.03, 0], [0, 0, -2.05]]}, {"site": "O2", "mean": -1.87, "tensor": [[-1.97, 0, 0], [0, -1.97, 0], [0, 0, -1.69]]}], "infrared_active_frequencies_cm-1": [198, 354, 398, 543, 647, 715], "permittivity_that_each_adds": [0.0, 0.04, 2.33, 1.45, 0.1, 0.59], "other_optical_frequencies_cm-1": [98, 171, 185, 280, 500, 506, 537, 582, 644, 678, 716, 718], "highest_polar_longitudinal_frequency_cm-1": 785}, "ground_state": {"method": "r²SCAN", "program": "dft", "energy_above_hull_meV_per_atom": 39, "magnetic_order": "none"}, "notes_on_the_results": {"notes": ["The k-mesh may be coarse for the vibrations. It wasn't refined further, since a small error in their forces would change the static permittivity by under 4%.", "Of the 4.51 that the ions add to the mean permittivity, 2.33 comes from the vibration at 398 cm⁻¹ (kinetic energy 56% O and 43% Al), 1.45 from that at 543 cm⁻¹ (81% O and 17% Rh) and 0.59 from that at 715 cm⁻¹ (66% O and 34% Al). The polar vibrations' mean frequency, weighted by what each adds and taken over inverse squares, is 461 cm⁻¹.", "The lowest optical vibration's kinetic energy is 82% Rh and 18% O, and the highest one's 66% O and 34% Al.", "The structure's symmetry forbids piezoelectricity.", "The remaining notes are on the crystal's structure and ground state.", "The crystal lies 39 meV per atom above another structure of this formula, one from our own calculations in space group P6_3/mmc too but with its atoms arranged differently."]}, "run_times": {"this_property": ["r²SCAN DFPT Γ-point phonons, permittivity and Born charges with their ground state (10 atoms, 243 k-points, further k-points of its own for the field's response): 20 s on 16 vCPUs (Intel Xeon)."]}}